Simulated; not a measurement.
{"formula": "MoMnNi6", "space_group": "P4/mmm", "property": "magnetic moments under pressure", "method": {"name": "r²SCAN, from cells of slightly less and more volume with the shape and atoms relaxed, at 0 K", "program": "dft", "known_error": "In our tests of r²SCAN on three strongly magnetic metals, the net moment's fall with pressure was within 12% of the measured one in two of them, but three times too small in YFe₂, and in 29 crystals whose d ln m/d ln V was 1 or more, another meta-GGA found no magnetic order in half, and typically differed by a factor of two in the rest."}, "notes": ["The remaining notes are on the crystal's structure and ground state.", "r²SCAN can give a metal moments that are too large, or that the real one lacks, and can choose the wrong order."], "caution": "The crystal's structure or ground state is in some doubt; see the notes after the results.", "structure": {"cell": {"a": 3.577, "c": 7.135}, "sites": [["Mo", "1a", 0, 0, 0], ["Mn", "1b", 0, 0, 0.5], ["Ni", "1c", 0.5, 0.5, 0], ["Ni", "1d", 0.5, 0.5, 0.5], ["Ni", "4i", 0, 0.5, 0.2468]], "relaxed_in": "r²SCAN", "starting_structure": "a calculated one from the Alexandria database"}, "values": {"log_moment_slope_with_log_volume": 0.59, "hydrostatic_bulk_modulus_GPa": 214}, "ground_state": {"method": "r²SCAN", "program": "dft", "energy_above_hull_meV_per_atom": 36, "magnetic_order": "antiferromagnetic", "kind_of_order_is_decided_in_this_method": false}, "notes_on_the_results": {"notes": ["With 2% less and more volume (steps of 0.02 in ln V), and the shape and atoms relaxed, in the same magnetic order, the pressure changes by +4.49 and −4.07 GPa, which is a bulk modulus of 214 GPa. Each 1% of volume changes a by 0.33% and c by 0.34%.", "The integral of the spin density's size, which is 0.75 μB per atom, changes by −1.17% when squeezed and by +1.21% when stretched, so d ln m/d ln V is 0.59.", "The remaining notes are on the crystal's structure and ground state.", "The magnetic order is undecided, since the lowest states are too close to rank with confidence."]}, "run_times": {"this_property": ["r²SCAN relaxation in a fixed cell, 5 runs (16 atoms, 484 k-points, spin-polarised): from 24 s (1 step) to 2.1 min (3 steps) on 16 vCPUs (Intel Xeon), summing to 4.8 min."]}}